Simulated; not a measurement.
{"material": "amorphous SiO₂/largely crystalline HfO₂ with an oxide layer of 50% Gd and 50% Nb", "family": "dipole layers between amorphous silica and largely crystalline hafnia", "design": {"dopant": "Nb", "codopant": "Gd", "share": 50}, "added_cations_1e14_per_cm2": {"Gd": 3.63, "Nb": 3.63}, "method": "Learned potentials made this structure. NEP89 quenched the two films, and PET-MAD relaxed them, and then, with every mass set to 25 u, melted the middle of the stack at 5000 K, held it at 3200 K for 4.5 ps, cooled it to 1400 K in 9 ps and then to 100 K, and relaxed it. r²SCAN in VASP at 420 eV (PAW, Γ point, dipole correction) then relaxed it for up to 12 steps, towards 0.12 eV/Å. Atoms tagged 0 stayed where the potentials put them, and those tagged 2 moved as one body. A threshold shift is the vacuum step of a blank, which is the same stack with a layer of HfO₂, less this stack's. The learned potential is poor for open 4f shells, so it melted Y in place of Gd, and only the DFT relaxation tells the two apart. There Gd is trivalent, with its 4f electrons held in the core, so their levels are left out of the gap. Our DFT code has no PAW file of Eu, Gd or Yb with 4f in the core, so VASP calculated these cells. The undoped ones are our DFT code's.", "check_against_measurements": "This method missed its check: for six elements, differences between mean shifts were 0.32 V off, where 0.25 was allowed and predicting no change gives 0.44. That supports a large change's direction, and not its size. The other quantities are unchecked. Measured with Gd alone, in other stacks: about −0.35 V from a cap of unknown dose, though +0.11 V without the gate's silicon overlayer (Caraveo-Frescas et al., Applied Physics Letters, 2012). No measured shift was compared for Nb.", "limits": "There is no silicon channel, gate metal or fixed charge, and the layer was put at the interface by hand. The potentials have no explicit long-range electrostatics. PET-MAD's energies favour large dipoles more than r²SCAN's do, so it probably exaggerates differences between layers. The slab's free faces can set its gap. The melt's height is fixed by an assumed volume for each oxide, which the added thickness mostly repeats.", "note": "This is one small glass. Its step scatters from glass to glass by 0.6 to 1.2 V, depending on the layer, so only the mean of many is a prediction. A state's shares are of its weight inside VASP's PAW spheres, and another division would give other shares.", "zero_of_the_shifts": "The blank only adds HfO₂ to HfO₂, which should shift nothing, yet its vacuum step lies 0.26 ± 0.05 V from that of the stack with no layer, for an unknown cause. So the zero of these shifts is unsure by about that much, and those from the blank were mostly more negative than the measured ones. This layer's mean shift is negative from the blank and positive from the stack with no layer, so the calculation doesn't show which way it moves a threshold.", "threshold_shift_of_all_cells_V": {"mean": -0.213, "standard_error": 0.074, "cells": 127, "mean_from_the_stack_with_no_layer": 0.05}, "r2SCAN": {"vacuum_step_hafnia_less_silica_eV": -0.306, "slab_gap_eV": 3.3, "highest_filled_state_shares": {"O": 0.95, "Si": 0.0, "Hf": 0.05, "Gd": 0.0, "Nb": 0.0}, "lowest_empty_state_shares": {"O": 0.16, "Si": 0.01, "Hf": 0.01, "Gd": 0.01, "Nb": 0.81}, "threshold_shift_V": -1.059, "largest_force_left_eV_per_angstrom": 0.181, "dopants": {"Gd": {"effective_coordination_number": 5.23, "oxygen_bond_angstrom": 2.256, "share_of_its_oxygens_on_Si": 0.47, "share_of_its_oxygens_on_Hf": 0.37}, "Nb": {"effective_coordination_number": 4.49, "oxygen_bond_angstrom": 1.923, "share_of_its_oxygens_on_Si": 0.33, "share_of_its_oxygens_on_Hf": 0.39}}, "Si_O_Si_bridges": 41, "oxygens_on_one_Si": 14, "O_O_bonds": 0}, "structure_from_the_learned_potentials": {"cell_angstrom": [10.5, 10.5, 30.0], "elements": "O O O O O Si Si O Si Si Si Si O O O O O O Si O O O Si O Si Si O Si Si O O O O O O Si O O O O Si O O O O Si Si Si O O O Si Si Si O O O O O O O Si O O O Si O O Si Si O O Hf O O O Hf Hf O O O O Hf O O Hf O O Hf O Hf O O O Hf O O O O O Hf Hf O O O O O O O Hf O O O O O O O Hf Hf Hf Hf O O O O O Hf O O Hf Hf O O Hf Hf O O Hf Hf O Hf Hf O O O O O O Gd O Gd Gd O O O O O Gd O O Nb Nb O Nb O O Nb O", "tags": "000111011101001011000011101100111010001100010100101011000010011110001111122112112121112111222211122221122222211211121122211122222212112112111221111111111111111111111111", "positions_angstrom": [[0.65, 7.372, 8.838], [7.923, 1.244, 9.066], [8.606, 9.774, 6.053], [1.177, 1.452, 11.505], [6.933, 3.147, 10.44], [7.859, 6.726, 10.266], [7.054, 9.508, 6.496], [3.087, 8.281, 13.044], [8.128, 2.793, 9.388], [2.718, 6.728, 12.721], [3.577, 5.791, 7.428], [3.751, 9.607, 12.262], [9.646, 9.429, 8.361], [1.666, 3.479, 5.501], [9.006, 7.841, 10.329], [0.365, 2.667, 7.599], [2.613, 6.547, 11.11], [1.363, 6.369, 13.417], [6.63, 6.561, 7.231], [2.725, 1.775, 7.123], [2.504, 6.864, 6.829], [7.392, 6.573, 8.676], [1.471, 2.954, 11.996], [3.559, 0.27, 13.317], [5.272, 7.681, 15.496], [6.426, 0.661, 8.804], [5.714, 0.846, 10.266], [9.879, 4.426, 10.814], [10.016, 9.482, 6.793], [9.395, 3.806, 5.729], [9.539, 3.021, 10.127], [8.575, 5.365, 10.896], [5.057, 2.775, 12.155], [0.58, 0.2, 6.61], [5.231, 9.131, 11.86], [1.262, 1.297, 7.613], [8.175, 3.65, 8.042], [7.003, 2.709, 5.802], [0.54, 5.205, 10.05], [2.286, 2.993, 13.387], [0.353, 3.848, 6.453], [1.536, 0.612, 9.041], [5.041, 6.431, 7.52], [2.948, 9.982, 10.904], [3.737, 4.37, 6.682], [9.848, 8.577, 15.675], [5.783, 1.675, 6.112], [3.136, 2.977, 6.117], [10.071, 2.419, 17.181], [4.432, 2.27, 5.384], [4.71, 3.635, 15.049], [7.929, 3.869, 6.455], [2.144, 5.282, 10.24], [1.528, 0.148, 10.568], [6.676, 9.743, 8.069], [6.801, 7.912, 6.326], [5.627, 1.62, 7.746], [6.175, 0.134, 5.67], [4.319, 8.964, 15.859], [0.434, 5.36, 7.069], [0.163, 8.031, 6.376], [10.226, 8.52, 9.559], [0.434, 9.458, 10.675], [9.303, 7.163, 15.021], [6.199, 0.219, 15.065], [0.928, 6.899, 7.282], [2.892, 5.455, 8.86], [7.207, 5.324, 6.344], [6.246, 1.971, 11.364], [6.386, 8.237, 12.564], [2.428, 3.824, 10.978], [5.788, 7.562, 13.929], [10.191, 2.401, 19.348], [1.518, 0.047, 22.603], [10.263, 8.152, 24.613], [6.725, 6.358, 20.938], [4.801, 4.662, 17.075], [3.266, 1.463, 23.086], [8.447, 3.565, 18.805], [10.114, 9.161, 20.354], [6.767, 0.094, 24.557], [1.568, 1.179, 18.936], [10.264, 6.712, 23.089], [10.188, 3.935, 20.689], [6.81, 3.88, 20.731], [8.432, 5.14, 20.463], [5.014, 7.826, 22.799], [1.626, 8.858, 18.873], [1.539, 10.28, 20.414], [4.643, 8.978, 18.695], [5.015, 9.3, 24.188], [8.526, 5.298, 22.603], [3.265, 0.094, 24.559], [8.512, 7.824, 22.801], [3.288, 2.45, 19.319], [3.267, 1.142, 20.924], [1.386, 3.6, 18.827], [6.761, 8.152, 24.616], [5.015, 2.578, 22.796], [6.766, 5.343, 24.558], [5.015, 4.049, 24.186], [1.459, 5.03, 20.468], [6.832, 9.282, 20.039], [10.268, 5.343, 24.563], [3.265, 5.344, 24.561], [3.266, 8.154, 24.613], [8.526, 0.046, 22.603], [1.517, 5.296, 22.604], [10.267, 0.092, 24.561], [10.433, 7.612, 19.096], [10.363, 1.16, 20.976], [8.516, 2.575, 22.801], [3.309, 6.444, 20.951], [8.914, 9.862, 15.249], [5.007, 1.039, 18.957], [1.514, 7.825, 22.802], [8.797, 6.32, 18.857], [3.256, 7.67, 19.289], [3.264, 6.714, 23.088], [6.763, 6.714, 23.089], [1.516, 9.299, 24.188], [6.743, 4.535, 16.909], [5.114, 3.59, 18.973], [1.542, 6.352, 18.929], [5.02, 0.051, 22.603], [10.267, 2.902, 24.61], [8.516, 9.298, 24.188], [6.764, 2.904, 24.612], [1.518, 2.575, 22.799], [1.518, 4.048, 24.188], [8.427, 10.253, 20.578], [3.268, 2.903, 24.612], [3.254, 9.097, 20.808], [5.088, 5.12, 20.481], [6.764, 1.465, 23.087], [10.322, 6.476, 20.933], [8.967, 4.638, 15.858], [8.519, 4.048, 24.187], [5.012, 10.148, 20.455], [8.539, 1.055, 19.126], [6.772, 2.361, 19.343], [10.267, 1.462, 23.086], [5.016, 5.299, 22.602], [3.226, 3.924, 20.663], [3.341, 3.138, 17.285], [6.573, 8.008, 16.452], [6.706, 1.153, 21.001], [7.6, 9.215, 12.976], [2.576, 9.971, 15.047], [1.25, 4.257, 15.601], [5.888, 10.059, 17.246], [8.06, 6.429, 16.821], [8.31, 2.072, 14.967], [3.858, 5.571, 13.108], [6.861, 1.871, 17.277], [7.233, 1.36, 12.471], [4.586, 6.289, 15.918], [10.345, 5.323, 14.323], [4.527, 6.027, 18.67], [9.607, 8.232, 17.285], [8.249, 3.011, 16.576], [4.044, 3.733, 13.422], [0.07, 3.887, 12.254], [7.673, 0.322, 14.117], [6.764, 7.131, 11.393], [0.859, 8.844, 15.313], [1.483, 2.873, 16.725], [1.862, 1.379, 15.798]]}, "structure_after_r2SCAN": {"cell_angstrom": [10.5, 10.5, 30.0], "elements": "O O O O O Si Si O Si Si Si Si O O O O O O Si O O O Si O Si Si O Si Si O O O O O O Si O O O O Si O O O O Si Si Si O O O Si Si Si O O O O O O O Si O O O Si O O Si Si O O Hf O O O Hf Hf O O O O Hf O O Hf O O Hf O Hf O O O Hf O O O O O Hf Hf O O O O O O O Hf O O O O O O O Hf Hf Hf Hf O O O O O Hf O O Hf Hf O O Hf Hf O O Hf Hf O Hf Hf O O O O O O Gd O Gd Gd O O O O O Gd O O Nb Nb O Nb O O Nb O", "tags": "000111011101001011000011101100111010001100010100101011000010011110001111122112112121112111222211122221122222211211121122211122222212112112111221111111111111111111111111", "positions_angstrom": [[0.65, 7.372, 8.838], [7.923, 1.244, 9.066], [8.606, 9.774, 6.053], [1.193, 1.384, 11.511], [7.002, 3.087, 10.517], [7.86, 6.68, 10.261], [7.054, 9.508, 6.496], [3.055, 8.201, 13.046], [8.145, 2.786, 9.397], [2.715, 6.636, 12.745], [3.577, 5.791, 7.428], [3.748, 9.513, 12.255], [9.646, 9.429, 8.361], [1.666, 3.479, 5.501], [8.992, 7.812, 10.331], [0.365, 2.667, 7.599], [2.695, 6.476, 11.129], [1.332, 6.248, 13.369], [6.63, 6.561, 7.231], [2.725, 1.775, 7.123], [2.504, 6.864, 6.829], [7.392, 6.573, 8.676], [1.47, 2.891, 11.982], [3.576, 0.174, 13.316], [5.284, 7.41, 15.494], [6.426, 0.661, 8.804], [5.719, 0.82, 10.265], [9.908, 4.391, 10.783], [10.016, 9.482, 6.793], [9.395, 3.806, 5.729], [9.594, 2.998, 10.06], [8.596, 5.311, 10.826], [5.06, 2.72, 12.146], [0.58, 0.2, 6.61], [5.215, 8.992, 11.86], [1.262, 1.297, 7.613], [8.175, 3.65, 8.042], [7.003, 2.709, 5.802], [0.576, 5.207, 10.078], [2.23, 2.936, 13.401], [0.353, 3.848, 6.453], [1.536, 0.612, 9.041], [5.041, 6.431, 7.52], [2.954, 9.908, 10.89], [3.737, 4.37, 6.682], [9.881, 8.328, 15.738], [5.783, 1.675, 6.112], [3.136, 2.977, 6.117], [10.103, 2.121, 17.246], [4.432, 2.27, 5.384], [4.677, 3.396, 15.106], [7.929, 3.869, 6.455], [2.181, 5.24, 10.254], [1.545, 0.1, 10.557], [6.676, 9.743, 8.069], [6.801, 7.912, 6.326], [5.627, 1.62, 7.746], [6.175, 0.134, 5.67], [4.33, 8.667, 15.902], [0.434, 5.36, 7.069], [0.163, 8.031, 6.376], [10.206, 8.503, 9.563], [0.432, 9.429, 10.669], [9.328, 6.927, 15.055], [6.201, -0.04, 15.12], [0.928, 6.899, 7.282], [2.892, 5.455, 8.86], [7.207, 5.324, 6.344], [6.272, 1.895, 11.41], [6.361, 8.085, 12.57], [2.432, 3.763, 10.968], [5.755, 7.368, 13.908], [10.218, 2.005, 19.392], [1.512, -0.442, 22.608], [10.256, 7.664, 24.618], [6.724, 5.939, 20.946], [4.815, 4.359, 17.124], [3.26, 0.975, 23.092], [8.445, 3.223, 18.863], [10.066, 8.746, 20.369], [6.761, -0.395, 24.563], [1.572, 0.812, 19.016], [10.258, 6.224, 23.095], [10.204, 3.512, 20.724], [6.819, 3.462, 20.787], [8.449, 4.721, 20.483], [5.008, 7.338, 22.804], [1.616, 8.469, 18.952], [1.531, 9.87, 20.452], [4.559, 8.639, 18.728], [5.009, 8.811, 24.193], [8.52, 4.81, 22.609], [3.259, -0.394, 24.564], [8.506, 7.336, 22.807], [3.308, 2.058, 19.334], [3.283, 0.697, 20.928], [1.391, 3.238, 18.868], [6.755, 7.664, 24.621], [5.008, 2.09, 22.801], [6.76, 4.854, 24.564], [5.009, 3.561, 24.192], [1.473, 4.621, 20.493], [6.846, 9.059, 19.707], [10.262, 4.855, 24.568], [3.259, 4.856, 24.566], [3.26, 7.666, 24.619], [8.52, -0.442, 22.609], [1.511, 4.808, 22.609], [10.261, -0.396, 24.566], [10.435, 7.211, 19.14], [10.354, 0.711, 20.99], [8.509, 2.087, 22.806], [3.304, 6.001, 20.973], [8.921, 9.602, 15.328], [4.983, 0.721, 19.0], [1.508, 7.336, 22.808], [8.798, 5.963, 18.917], [3.239, 7.281, 19.346], [3.257, 6.226, 23.093], [6.756, 6.225, 23.095], [1.509, 8.811, 24.194], [6.75, 4.204, 16.91], [5.159, 3.248, 18.987], [1.552, 5.963, 18.969], [5.014, -0.438, 22.608], [10.261, 2.414, 24.616], [8.509, 8.81, 24.194], [6.757, 2.415, 24.617], [1.512, 2.087, 22.804], [1.511, 3.56, 24.193], [8.417, 9.877, 20.552], [3.261, 2.414, 24.618], [3.256, 8.673, 20.864], [5.095, 4.717, 20.504], [6.758, 0.977, 23.093], [10.336, 6.037, 20.951], [9.068, 4.373, 15.969], [8.512, 3.56, 24.193], [4.962, 9.778, 20.448], [8.565, 0.737, 19.17], [6.775, 1.987, 19.396], [10.26, 0.974, 23.092], [5.01, 4.811, 22.607], [3.242, 3.498, 20.674], [3.358, 2.879, 17.36], [6.612, 7.725, 16.408], [6.696, 0.705, 21.017], [7.606, 9.016, 12.973], [2.63, 9.787, 15.088], [1.336, 4.189, 15.696], [6.008, 9.684, 17.376], [8.071, 6.145, 16.867], [8.352, 1.853, 14.988], [3.842, 5.493, 13.192], [6.894, 1.524, 17.341], [7.198, 1.213, 12.519], [4.667, 5.989, 15.945], [10.369, 5.109, 14.342], [4.54, 5.683, 18.709], [9.659, 7.916, 17.343], [8.26, 2.741, 16.654], [4.032, 3.626, 13.459], [0.061, 3.802, 12.213], [7.689, 0.109, 14.171], [6.749, 7.001, 11.386], [0.894, 8.624, 15.383], [1.477, 2.71, 16.76], [1.853, 1.231, 15.764]]}, "run_times": ["melt and quench of 2 cells with the learned potential PET-MAD, 64 runs (168 atoms): 2,176 to 6,065 s each on 4 vCPUs (AMD EPYC, Intel Xeon).", "r²SCAN relaxation in VASP, 128 runs (168 atoms): 936 to 8,833 s each on 16 vCPUs (AMD EPYC, Intel Xeon).", "HSE06 single point in VASP, 4 runs (168 atoms): 1,689 to 2,091 s each on 16 vCPUs (AMD EPYC)."]}